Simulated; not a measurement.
{"formula": "V2FePt", "space_group": "P4/mmm", "property": "magnetic moments under pressure", "method": {"name": "r²SCAN, from cells of slightly less and more volume with the shape and atoms relaxed, at 0 K", "program": "dft", "known_error": "In our tests of r²SCAN on three strongly magnetic metals, the net moment's fall with pressure was within 12% of the measured one in two of them, but three times too small in YFe₂, and in 29 crystals whose d ln m/d ln V was 1 or more, another meta-GGA found no magnetic order in half, and typically differed by a factor of two in the rest."}, "notes": ["The values leave out spin–orbit coupling.", "The remaining notes are on the crystal's structure and ground state.", "r²SCAN puts the magnetic metals Cr, Fe and Co too low in energy beside many of their compounds, so one that has been made can seem unstable, most of all where that element is among its competing phases.", "r²SCAN can give a metal moments that are too large, or that the real one lacks, and can choose the wrong order."], "structure": {"cell": {"a": 2.722, "c": 7.013}, "sites": [["V", "2g", 0, 0, 0.2235], ["Fe", "1c", 0.5, 0.5, 0], ["Pt", "1d", 0.5, 0.5, 0.5]], "relaxed_in": "r²SCAN", "starting_structure": "a calculated one from the Alexandria database"}, "values": {"log_moment_slope_with_log_volume": 4.4, "hydrostatic_bulk_modulus_GPa": 215}, "ground_state": {"method": "r²SCAN", "program": "dft", "energy_above_hull_meV_per_atom": 185, "magnetic_order": "antiferromagnetic"}, "notes_on_the_results": {"notes": ["With 2% less and more volume (steps of 0.02 in ln V), and the shape and atoms relaxed, in the same magnetic order, the pressure changes by +4.53 and −4.09 GPa, which is a bulk modulus of 215 GPa. Each 1% of volume changes a by 0.35% and c by 0.30%.", "The integral of the spin density's size, which is 0.48 μB per atom, changes by −8.67% when squeezed and by +8.94% when stretched, so d ln m/d ln V is 4.40."]}, "run_times": {"this_property": ["r²SCAN relaxation in a fixed cell, 5 runs (8 atoms, 972 k-points, spin-polarised): from 15 s (1 step) to 25 s (3 steps) on 16 vCPUs (AMD EPYC), summing to 1.8 min."]}}